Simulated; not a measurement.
{"formula": "Pd3B", "space_group": "Imm2", "property": "optical response and colour of a metal", "method": {"name": "r²SCAN", "program": "dft", "known_error": "In our tests on 21 metals, its reflectance near 633 nm missed the measured one by 4 percentage points in the median, but by 19 to 28 in copper, TiN and AuAl₂, and in an earlier test by 38 in VN."}, "notes": ["The spectrum is that of independent particles, without local fields or spin–orbit coupling. The free electrons' damping isn't calculated, but taken as 0.1 eV. The transitions between bands are smeared by 0.1 eV, and their lifetimes, which would smooth peaks and dips, are left out.", "A reflectance is a flat surface's at normal incidence, and the colour is that of its mirror reflection in daylight. They and ε are means over polarisations. The film is free-standing and has that mean ε, and the sunlight is AM1.5G. The sphere is far smaller than the wavelength, and a value for a range is a mean over photon energy.", "The lowest plasmon is taken as the first energy at which ε₁ rises through zero with an ε₂ under 2, or under 5 if that zero is sharp."], "structure": {"cell": {"a": 2.833, "b": 7.741, "c": 4.778}, "sites": [["Pd", "2a", 0, 0, 0], ["Pd", "4d", 0, 0.1813, 0.4999], ["B", "2b", 0, 0.5, 0.1677]], "relaxed_in": "r²SCAN", "starting_structure": "a calculated one from the Alexandria database"}, "values": {"unscreened_plasma_energy_of_free_electrons_eV": 5.35, "least_unscreened_plasma_energy_over_polarisations_eV": 4.87, "polarisation_of_plasmon_and_onset": "along c", "lowest_plasmon_eV": null, "interband_onset_eV": null, "reflectance_percent": {"450 nm": 51, "550 nm": 57, "633 nm": 64, "650 nm": 64}, "permittivity_at_633_nm": {"ε1": -8.2, "ε2": 18}, "interband_ε2": {"0.5 eV": 42, "0.75 eV": 46, "1 eV": 43, "1.25 eV": 29, "1.5 eV": 26, "2 eV": 17, "3 eV": 11, "5 eV": 5.3}, "plasmonic_quality_−ε1/ε2_at_633_nm": 0.45, "colour_CIELAB": {"L*": 81, "a*": 2, "b*": 7, "C*": 7}, "sunlight_absorbed_by_an_opaque_piece_percent": 37, "daylight_through_a_10_nm_film_percent": 28, "width_of_hyperbolic_range_eV": 0.0, "absorption_of_a_small_sphere_in_water_um2_per_um3": {"400 to 700 nm": 20, "700 to 1350 nm": 4.6}, "mean_interband_ε2_from_800_to_2500_nm": 37}, "ground_state": {"method": "r²SCAN", "program": "dft", "energy_above_hull_meV_per_atom": 43, "magnetic_order": "none"}, "notes_on_the_results": {"notes": ["The free electrons' plasma energy is 5.35 eV (4.9 along a, 5.4 along b and 5.7 along c). The plasmon is given for light polarised along c, where the crystal conducts best. That polarisation's ε₁ first rises through zero at 3.99 eV, but with an ε₂ of 6.6 that is too damped to count as a plasmon. That polarisation has no plasmon up to 24 eV.", "Up to 8 eV, the mean ε₂ of the transitions between bands has a local peak of 46 at 0.8 eV. For light polarised along c, the ε₂ of the transitions between bands is already over 1 at 0.3 eV, the lowest energy that is looked at, so no onset is given.", "At 633 nm, depending on the polarisation, it reflects 60% along a, 65% along b and 66% along c, a contrast of 5 points by the unrounded values.", "The absorption of a small sphere of it in water has no strong, clear peak between 0.5 and 5 eV, but rises to 67 μm² per μm³ by 5 eV. The sphere's plasmon needs ε₁ near −3.5 and a small ε₂.", "From 4.00 eV to 5.93 eV, ε₁ is negative for one polarisation and positive for another, and that is the widest of several such stretches. But to count as hyperbolic it has to be larger in size than ε₂ in both, and no such range is 0.05 eV wide. Within that stretch it comes nearest at 5.02 eV, where ε is −1.3 + 5.3i along a, 0.84 + 5.0i along b and 1.4 + 5.7i along c.", "The remaining notes are on the crystal's structure and ground state.", "The crystal lies 43 meV per atom above another structure of this formula, a measured one (COD 1511295) in space group Pnma."]}, "run_times": {"this_property": ["r²SCAN single point with independent-particle optics (4 atoms, 1,152 k-points, 63 bands, k·p interpolation between the k-points): 63 s on 4 vCPUs (AMD EPYC)."]}}